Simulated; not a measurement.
{"film": "amorphous In–Ga oxide (In:Ga = 1:2)", "defect": "one added Cl", "series": "Added Cl atoms in amorphous In–Ga oxide (In:Ga = 1:2), from site to site", "method": "Plane-wave PAW DFT in our DFT code, at the one k-point (¼, ¼, ¼) and at the film's own fixed lattice. r²SCAN found the structures, with the middle of a smooth cutoff at 330 eV in the searches and then at 540 eV. HSE06, DD-PBE0 and HISS are single points at those structures, at 510 eV. DD-PBE0 has 1/ε∞ = 0.284 of exact exchange, by the film's calculated ε∞, and HISS is a double range-separated hybrid. An even number of electrons was relaxed without spin, and then tested for a lower magnetic state in r²SCAN, but not in the hybrids. \"HSE06, relaxed\" is no single point, but has each structure converged again in HSE06. At each charge DFT relaxed starting structures about the site. Where a first round of those gave a form of the wanted sort, with an even number of electrons, a learned potential proposed more. The lowest form of that sort was taken, which needn't be the lowest in the cell. Where hops were searched, it then settled, step by step, into any lower minimum that it reaches with its charge kept, either over less than 0.2 eV or, if that minimum is no hop away, by a way no higher than its lowest hop. The film wasn't annealed about it. Only the ion Cl⁻ was searched, between the film's atoms or in the place of an O that it pushes out. The first starts lay within about 3.5 Å of the chosen O, and were followed wherever they relaxed to. A formation energy has the Fermi level at the same method's conduction edge, counts Cl from ½Cl₂ at rest, and has Kumagai and Oba's correction for a charge's images. The edges are from a 2×2×2 mesh through Γ. Electrons that spread over more than a quarter of the atoms are the band's, and give no value. Atoms' charges and spins, lengths and harmonic wavenumbers are r²SCAN's, the last with all but the defect's own atoms held. A free energy adds the ideal gases, those atoms' modes and an O₂'s spin states, less the chosen O's three modes for each O of the film that those atoms include or replace, and no other change in the film's vibrations or edges. To see whether the glass itself had relaxed, each of r²SCAN's forms was undone and relaxed, which can miss a gain. A form one hop away wasn't, and may include one. It's the end of a hop that was recorded, and others may end lower. In, Ga and Zn count as bonded to O, F or N within 2.65, 2.35 and 2.5 Å, and to Cl within 0.35 more. Two anions are bonded within 2.1 Å, or 2.3 with Cl. A metal's count of O leaves out an added O₂. Its bond to O is broken or made if it passes that length by 0.15 Å on both sides. Coordinates are in Å from the middle of the defect's anions, or from the O that has most of a lone hole, as are a form's distances to the chosen site and to other forms. The film's change leaves out any atom that is added or taken out, with its bonds.", "film's_making": "The film is modelled by 8 cubic, periodic and stoichiometric cells of 180 atoms, with no surface and no hydrogen of their own. A learned potential cooled each from a melt, at 10 K/ps from 1,900 to 700 K, at no pressure. r²SCAN relaxed the cells to zero pressure, though a cube keeps a shear stress of about 1 GPa, and aged them: it put a vacancy (neutral, and +2) or a proton at each O, or a hydride beside each metal atom, relaxed, undid that and relaxed again, and kept any form that was over 0.04 eV lower with no O–O or metal–metal bond. A wider search can still find lower ones. A sputtered or ALD film isn't made so, and its structure may differ.", "known_errors": "At 30 sites of ten such defects in three compositions, r²SCAN's search was repeated with up to twice the starts and other random shakes. Of their 55 forms, 51 kept their energy within 0.05 eV. The other four differed by 0.3 to 0.5 eV (20 to 35% of r²SCAN's mean gap), two each way, so a search can miss a lower form. In cells four times as large, relaxed again in r²SCAN at the lower cutoff and with no new search, 55 formation energies moved by 0.13 eV, and 39 levels by 0.12 (root mean squares; both about 9% of that gap). Those of charged added O, of two holes and of two trapped electrons moved by up to 0.5. At the same structures, 16 r²SCAN levels differed in VASP by 0.04 eV, and 47 formation energies by 0.08 (root mean squares; 3 and 6% of that gap).", "lab_check": "No energy or level of this defect in an amorphous film was compared with a measurement, so those and their trends with composition are unchecked. In crystals, the enthalpies of making ZnCl₂, GaCl₃ and InCl₃ from their metals' oxides and Cl₂, with O₂ given off, were compared with measured ones, at 298 K and with r²SCAN's harmonic modes. HSE06's were 0.06 eV off for each Cl (a root mean square; 25% of these small enthalpies), within our bar of 0.2 eV, r²SCAN's 28%, DD-PBE0's 24% and HISS's 9%. HSE06's changes between metals were off by 12% of the measured changes, within our bar of 50%. None has dispersion, which would lower these open crystals, so errors may cancel there. HSE06's gap of amorphous InGaZnO₄ is 21% under measured ones, and DD-PBE0's and HISS's are 8 to 9% over.", "cell": {"atoms": "In24 Ga48 O108", "side_Å": 13.18, "film's_density_g/cm³": 5.82}, "site": "cell 8, site 95, an O that was chosen at random, apart from its cell's others", "cell's_gap_eV": {"r²SCAN": 1.74, "HSE06": 2.8, "DD-PBE0": 3.84, "HISS": 3.78, "HSE06, relaxed": 2.84}, "calculated_static_permittivity_in_the_correction": 12.8, "charges": [{"charge": "−1", "starting_structures": "54", "it_is": "a chloride ion", "its_anions": [{"atom": "Cl", "its_metals_(and_how_many_O_each_has)": "Ga at 2.38 Å (4 O), In at 2.55 Å (5 O), In at 2.75 Å (5 O)", "Bader_charge_e": -0.62}], "from_the_chosen_site_Å": 5.17, "film's_change": {"furthest_move": "O by 1.77 Å", "move_over_0.5_Å": "1 O", "bonds_broken": "2 In–O", "bonds_made": "1 Ga–O"}, "atoms_within_3.5_Å_xyz": "Cl 0.00 0.00 0.00; Ga -0.16 -1.62 -1.73; In 0.62 -1.29 2.11; O -1.50 -0.34 -2.19; In -2.35 -0.77 1.20; O 1.25 2.47 -0.46; O 2.39 -0.33 1.53; O -1.03 0.21 2.86; O 1.45 -2.46 -1.14; O -2.91 0.98 0.25; O -1.12 -2.37 1.70; Ga -2.56 1.20 -1.64; In 3.02 -1.61 -0.06", "its_own_atoms'_wavenumbers_cm⁻¹": [284, 225, 182], "formation_energy_eV": {"r²SCAN": -0.69, "HSE06": -0.52, "DD-PBE0": -0.99, "HISS": -0.93, "HSE06, relaxed": -0.57}, "of_which_the_images'_correction_in_r²SCAN_eV": 0.13, "to_add_for_a_free_energy_eV": {"against": "1 bar of Cl₂", "100 °C": 0.36}}], "notes": ["At charge −1, the film doesn't go back once the defect is undone, but in r²SCAN stays 0.33 eV over where it began."], "note_on_the_runs": "A run of rough relaxations has up to four, with the time of all and the steps of the longest.", "run_times": ["rough r²SCAN relaxations of a search, in our DFT code, 16 runs (180 to 181 atoms): 97 to 2,099 s each on 4 vCPUs (AMD EPYC, Intel Xeon).", "relaxations with a learned potential, and not DFT (181 atoms): 7 s on one shared H100.", "r²SCAN relaxation and single point, in our DFT code, 3 runs (180 to 181 atoms): 209 to 244 s each on 8 vCPUs (AMD EPYC).", "single points in HSE06, DD-PBE0, HISS, with the search for lower states, in our DFT code (181 atoms): 48 s on one H100.", "HSE06 relaxation and single point, in our DFT code (181 atoms): 27 s on one H100.", "r²SCAN force constants by finite differences, in our DFT code, 2 runs (180 to 181 atoms): 243 to 354 s each on 8 vCPUs (AMD EPYC, Intel Xeon).", "the molecule Cl₂ in each method, with its modes, in our DFT code (2 atoms): 572 s on 8 vCPUs (Intel Xeon).", "rough r²SCAN relaxations of a search, in our DFT code (180 atoms): 70 s on 8 vCPUs (AMD EPYC).", "single points in HSE06, DD-PBE0, HISS, with the search for lower states, in our DFT code (180 atoms): 38 s on one H200.", "HSE06 relaxation and single point, in our DFT code (180 atoms): 19 s on one H200.", "single points in r²SCAN, HSE06, DD-PBE0, HISS, with the search for lower states, in our DFT code (180 atoms): 131 s on one H200.", "single points in HSE06, with the search for lower states, in our DFT code (180 atoms): 2,797 s on 32 vCPUs (Intel Xeon)."]}